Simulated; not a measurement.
{"material": "amorphous In₆₀Ga₃₅Sn₅ oxide", "nominal_atomic_percent": {"Ga": 13.86, "In": 23.76, "O": 60.4, "Sn": 1.98}, "how_its_cells_were_made": "The learned potential PET-MAD-S 1.6 cooled 6 melts of about 101 atoms (starting temperature 3200 to 3600 K) at 71 to 80 K/ps, with its pressure corrected to DFT's, to 45% of their starting temperature, and then to 300 K in a few ps. VASP, in r²SCAN+rVV10 without spin, then relaxed each glass's atoms and volume at 0 K. Springs kept the hot anions from pairing. So fast a quench leaves more disorder than a real glass has, and the composition may really crystallise or unmix.", "cell": "Number 1 of 6. One cell's values scatter about the glass's.", "atoms_in_the_cell": {"Ga": 14, "In": 24, "O": 61, "Sn": 2}, "structure": {"method": "A learned potential's quench, last relaxed in r²SCAN+rVV10 by our DFT code.", "cubic_cell_side_angstrom": 10.822, "positions_angstrom": {"Ga": [[4.59, 9.99, 3.16], [5.03, 0.98, 5.69], [9.72, 7.3, 2.56], [3.36, 2.58, 0.38], [9.16, 1.53, 9.64], [1.94, 0.1, 2.39], [6.69, 1.86, 2.8], [9.08, 3.99, 7.27], [3.88, 8.01, 0.6], [4.63, 0.11, 0.26], [10.57, 10.18, 4.31], [2.8, 5.23, 1.32], [7.46, 6.57, 1.1], [7.94, 1.77, 5.71]], "In": [[0.69, 6.93, 0.1], [9.82, 7.03, 8.48], [5.71, 6.51, 3.5], [1.98, 7.63, 3.18], [0.0, 0.84, 7.33], [6.2, 1.77, 8.78], [7.66, 9.75, 7.23], [6.12, 3.75, 0.64], [4.43, 7.5, 6.06], [8.31, 9.35, 10.77], [1.29, 8.4, 6.8], [3.19, 2.59, 7.48], [0.86, 3.8, 9.45], [9.8, 1.39, 1.8], [3.83, 5.28, 9.02], [3.6, 2.83, 3.66], [7.47, 9.53, 3.84], [5.85, 4.46, 6.26], [1.18, 9.97, 10.29], [1.32, 5.32, 5.85], [8.92, 4.25, 10.77], [8.5, 4.38, 3.3], [8.83, 6.66, 5.56], [6.48, 7.08, 9.03]], "O": [[5.37, 8.55, 4.23], [7.4, 2.7, 4.25], [10.57, 0.21, 9.21], [3.25, 8.91, 7.08], [0.13, 9.92, 6.12], [10.33, 4.13, 5.87], [8.57, 0.46, 0.3], [2.43, 2.48, 9.58], [4.58, 2.81, 5.62], [6.81, 7.98, 0.15], [4.77, 9.43, 1.34], [4.36, 7.62, 9.67], [2.77, 9.51, 3.24], [3.88, 6.71, 2.02], [3.19, 10.42, 9.82], [7.83, 7.74, 2.74], [5.9, 10.45, 9.66], [8.32, 8.68, 5.58], [9.11, 10.76, 3.36], [9.71, 1.41, 5.66], [1.55, 1.86, 6.45], [1.22, 6.11, 2.02], [10.13, 2.97, 3.15], [7.86, 2.88, 1.67], [4.26, 4.48, 0.11], [2.27, 7.15, 5.27], [6.52, 5.32, 2.11], [10.76, 6.82, 6.63], [2.21, 4.61, 7.68], [6.78, 0.29, 5.65], [1.95, 3.8, 4.54], [8.08, 0.75, 8.08], [3.29, 0.93, 1.43], [2.57, 3.47, 1.84], [0.95, 0.79, 3.83], [10.31, 2.69, 0.05], [0.72, 8.22, 8.97], [7.14, 5.45, 10.32], [10.33, 5.45, 9.72], [9.85, 6.0, 3.92], [10.1, 2.83, 8.29], [5.88, 8.64, 7.42], [5.22, 6.08, 7.61], [5.23, 2.89, 2.44], [4.54, 5.7, 5.0], [4.96, 3.49, 8.2], [7.22, 5.49, 4.85], [4.08, 0.69, 4.19], [4.58, 0.71, 7.47], [6.31, 0.07, 2.75], [2.07, 8.43, 0.67], [8.31, 8.41, 8.79], [0.56, 0.08, 1.22], [0.06, 8.52, 3.5], [9.86, 8.08, 0.75], [2.09, 5.47, 10.35], [7.46, 3.14, 6.88], [5.09, 1.9, 10.68], [9.07, 5.65, 1.5], [7.7, 2.82, 9.77], [8.41, 5.73, 7.51]], "Sn": [[0.38, 2.56, 4.77], [4.44, 9.62, 8.5]]}}, "density": {"method": "The volume that VASP's r²SCAN+rVV10 gave after the learned potential's quench.", "known_error": "It was 4% from the measured density (root mean square) in 45 oxide glasses and dense films.", "g_per_cm3": 6.48}, "thermal_conductivity": {"method": "Calculated by the harmonic theory of Allen and Feldman, in r²SCAN+rVV10 without spin, by our plane-wave PAW DFT code. That relaxed the cell's atoms again at its volume, to 0.003 eV/Å, and found its force constants by perturbation theory, at 500 eV and Γ. They were interpolated to 4×4×4 wavevectors, with the long-ranged forces of the Born charges. A mode's diffusivity sums its couplings to the others by the heat flux, and we gave that sum's delta function a Gaussian's standard deviation of 1 meV, which is four spacings of the lower half of the modes. The modes have Bose–Einstein statistics, and the structure is frozen at every temperature. Anharmonicity, the long free paths of sound waves, any electrons' heat and a film's interfaces are left out.", "known_error": "It usually reads low, and it failed its check on films. For about 55 bulk oxide glasses at room temperature, it gave a median 0.8 of the measured value, and 0.65 to 1.1 for eight in ten. About a quarter of those were measured as diffusivities, which we multiplied by our own heat capacities. For 19 oxide and nitride films the median was 0.8 too, but that range was 0.5 to 1.6, and it predicted the changes between one laboratory's films no better than assuming none. In–Zn and In–Ga–Zn oxides read 0.45 to 0.75, and no oxide of Hf or Zr could be checked. Other temperatures are nearly unchecked, and the cold values can be much lower still, as Si₃N₄'s was at 100 K.", "at_300_k_w_per_m_k": 0.815, "along_x_y_and_z_at_300_k_w_per_m_k": [0.771, 0.862, 0.812], "by_temperature_w_per_m_k": {"100 K": 0.452, "150 K": 0.598, "200 K": 0.699, "250 K": 0.768, "300 K": 0.815, "400 K": 0.872, "500 K": 0.903, "600 K": 0.922}}, "dielectric_response": {"method": "Perturbation theory in r²SCAN+rVV10 by our DFT code, on a shifted 2×2×2 mesh, with the ions' part from the harmonic modes at Γ. One soft mode can dominate that part in a cell.", "known_error": "These weren't themselves checked against measurements. In 356 oxide cells both constants were a median 2% above those of a method in VASP, whose static constant erred by about 25% against measured oxides. That one was 1.6 to 1.8 times too high for five of nine films with much La or Zr, and only 0.4 to 0.6 of the four highest measured constants, those of Nb₂O₅, SrTa₂O₆, LaLuO₃ and a bismuth borate.", "electronic_dielectric_constant": 4.27, "static_dielectric_constant": 15.2, "mean_born_charges_e": {"Ga": 2.97, "In": 3.29, "O": -2.11, "Sn": 4.02}}, "run_times": ["r²SCAN+rVV10 relaxation, perturbation theory with a field and Allen–Feldman sums in our DFT code (101 atoms): 676 s on 16 vCPUs (AMD EPYC)."]}